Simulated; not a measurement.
{"formula": "TlLa2NpO8", "space_group": "P2/m", "property": "electric field gradients and quadrupole couplings", "method": {"name": "r²SCAN", "program": "dft", "known_error": "In our tests on 74 crystals, 83 quadrupole couplings of various elements lay typically 10% from the measured ones, and within 25% four times in five, though small ones can be far off."}, "notes": ["The gradients are for atoms at rest. Vzz is the tensor's principal value of largest size. A coupling is the size of eQVzz/h, for the isotope's tabulated quadrupole moment Q (Stone, IAEA, INDC(NDS)-0833, 2021). A site's number counts its element's sites in the structure's order. The gradients are calculated with harder PAW data than usual, which can change the gradients at elements other than Np by about a tenth.", "Spin–orbit coupling is left out, which can move the gradients at and beside Tl and Np. In our tests it moved some heavy elements' by next to nothing, and Bi's in Bi₂Se₃ by over half.", "The remaining notes are on the crystal's structure and ground state.", "Where empty 5f levels set the gap, that in r²SCAN can be far narrower than a hybrid functional's, and we haven't tested it against measurement.", "With spin–orbit coupling a gap in r²SCAN is usually too narrow, so it needn't be nearer the real one than the gap without."], "values": {"sites": {"Tl": {"Vzz_1e21_V_per_m2": -91.5, "asymmetry": 0.17}, "La": {"Vzz_1e21_V_per_m2": 7.47, "asymmetry": 0.58, "isotope": "139La", "quadrupole_coupling_size_MHz": 37.2, "highest_NQR_line_MHz": 7.69}, "Np": {"Vzz_1e21_V_per_m2": 62.3, "asymmetry": 0.02, "Vzz_axis": "at 62° to its shortest bond (to O)"}, "O1": {"Vzz_1e21_V_per_m2": 14.3, "asymmetry": 0.15, "isotope": "17O", "quadrupole_coupling_size_MHz": 8.83, "highest_NQR_line_MHz": 2.64}, "O2": {"Vzz_1e21_V_per_m2": 3.73, "asymmetry": 0.77, "isotope": "17O", "quadrupole_coupling_size_MHz": 2.31, "highest_NQR_line_MHz": 0.634}, "O3": {"Vzz_1e21_V_per_m2": 3.81, "asymmetry": 0.36, "isotope": "17O", "quadrupole_coupling_size_MHz": 2.36, "highest_NQR_line_MHz": 0.69}}}, "structure": {"cell": {"a": 4.123, "b": 7.91, "c": 5.481, "beta": 97}, "sites": [["Tl", "1a", 0, 0, 0], ["La", "2l", 0.5, 0.256, 0.5], ["Np", "1b", 0, 0.5, 0], ["O", "2m", 0.3874, 0, 0.255], ["O", "2n", 0.4269, 0.5, 0.221], ["O", "4o", 0.0555, 0.2987, 0.7696]], "relaxed_in": "r²SCAN", "starting_structure": "a calculated one from the Alexandria database"}, "ground_state": {"method": "r²SCAN", "program": "dft", "energy_above_hull_meV_per_atom": 61, "magnetic_order": "none"}, "run_times": {"this_property": ["r²SCAN single point with electric field gradients (12 atoms, 216 k-points, 800 eV cutoff): 93 s on 4 vCPUs (Intel Xeon)."]}}